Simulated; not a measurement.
{"formula": "HgCdZnF6", "space_group": "P-31c", "property": "effective masses", "method": {"name": "r²SCAN without spin–orbit coupling or phonons, as the bare bands' conductivity masses, averaged over each edge's carriers at 300 K", "program": "The DFT code and BoltzTraP2 26.3.1", "known_error": "We have no test on bands as narrow as its holes', whose masses depend strongly on the functional, and whose real carriers often hop as small polarons, while in our tests the electrons' masses of 12 semiconductors were 8% off HSE06's."}, "notes": ["A carrier's mass is the harmonic mean over directions.", "The distance to the next band is the least at one k-point, among the states within 0.1 eV of the edge.", "Spin–orbit coupling on its heavy atoms can change the masses markedly.", "The remaining notes are on the crystal's structure and ground state.", "The gap of a halide in r²SCAN is typically 25 to 35% too narrow, by our tests.", "With spin–orbit coupling a gap in r²SCAN is usually too narrow, so it needn't be nearer the real one than the gap without."], "caution": "Some of these results are doubtful; see the notes after them.", "values": {"electron_mass_mₑ": 0.46, "electron_masses_by_direction_mₑ": {"in the ab plane": 0.44, "along c": 0.51}, "electron_density_of_states_mass_mₑ": 0.46, "effective_density_of_conduction_states_at_300_K_per_cm3": 7.7e+18, "conduction_bottom_at": "Γ", "distance_to_the_next_conduction_band_eV": 1.44, "hole_mass_mₑ": 8.6, "hole_masses_by_direction_mₑ": {"in the ab plane": 6.9, "along c": 17}, "hole_density_of_states_mass_mₑ": 15, "effective_density_of_valence_states_at_300_K_per_cm3": 1.5e+21, "valence_top_at": "Γ", "distance_to_the_next_valence_band_eV": 0.0}, "structure": {"cell": {"a": 5.623, "c": 9.17}, "sites": [["Hg", "2c", "1/3", "2/3", 0.25], ["Cd", "2b", 0, 0, 0], ["Zn", "2d", "2/3", "1/3", 0.25], ["F", "12i", 0.0378, 0.3564, 0.6295]], "relaxed_in": "r²SCAN", "starting_structure": "a calculated one from the Alexandria database"}, "ground_state": {"method": "r²SCAN", "program": "dft", "energy_above_hull_meV_per_atom": 53, "magnetic_order": "none"}, "notes_on_the_results": {"notes": ["Two bands meet at the valence top, to within 5 meV.", "A check of the slopes at some points suggests that the interpolation makes the holes about 10% too heavy."]}, "run_times": {"this_property": ["r²SCAN single point with band energies (18 atoms, 48 k-points, bands at 40 k-points): 11 s on 4 vCPUs (AMD EPYC).", "r²SCAN single point with band energies, 4 runs (18 atoms, 48 k-points): from 6 s (bands at 208 k-points) to 35 s (bands at 320 k-points) on 16 vCPUs, summing to 85 s.", "BoltzTraP2, band interpolation and Boltzmann transport (18 atoms, 9 bands, 467 irreducible k-points): 7 s on 4 vCPUs (AMD EPYC).", "Together these used 24 vCPU-minutes."]}}